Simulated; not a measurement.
{"formula": "K4U3PuS8", "space_group": "R-3m", "property": "band gap", "method": {"name": "HSE06, without phonons or spin–orbit coupling", "program": "dft", "known_error": "We have no test on such magnets, and in our tests on four magnetic dioxides of actinides HSE06 missed the measured gap by 0.3 eV on average."}, "notes": ["Whether the gap is direct is left open, since the calculated cell is nearly 4 copies of a smaller one, whose bands it folds together.", "HSE06 with spin–orbit coupling isn't set up here for magnets.", "Spin–orbit coupling, which is left out, splits a partly filled f shell, and may change this gap markedly.", "The remaining notes are on the crystal's structure and ground state.", "A partly filled 5f shell has several states in r²SCAN, and a calculation can end in one that is up to 0.1 eV per atom above the lowest, with another gap and another ranking of the magnetic orders.", "The ground state's moments on uranium and plutonium are the spins alone, without the orbital moments that spin–orbit coupling brings. The real moments on uranium and plutonium, and their order, may be quite different, or they may vanish.", "r²SCAN puts the filled 5f levels of uranium and plutonium too high and the empty ones too low, which can close a gap, and then makes its magnetic order unreliable.", "r²SCAN+rVV10 can give a metal moments that are too large, or that the real one lacks, and can choose the wrong order."], "caution": "Some of these results are doubtful; see the notes after them.", "structure": {"cell": {"a": 8.174, "c": 22.061}, "sites": [["K", "3a", 0, 0, 0], ["K", "9e", 0.5, 0, 0], ["U", "9d", 0.5, 0, 0.5], ["Pu", "3b", 0, 0, 0.5], ["S", "6c", 0, 0, 0.2368], ["S", "18h", 0.1657, 0.8343, 0.0965]], "relaxed_in": "r²SCAN+rVV10", "starting_structure": "a calculated one from the Alexandria database"}, "values": {"band_gap_eV": 0.32, "gap_type": null, "least_direct_gap_eV": null, "band_gap_with_spin_orbit_eV": null}, "ground_state": {"method": "r²SCAN+rVV10", "program": "dft", "energy_above_hull_meV_per_atom": 5, "band_gap_eV": 0.0, "band_gap_with_spin_orbit_eV": 0.0, "magnetic_order": "ferromagnetic", "kind_of_order_is_decided_in_this_method": false}, "notes_on_the_results": {"notes": ["HSE06's state is the lower of two that were found with the d or f orbitals filled differently, by 41 meV per atom.", "The remaining notes are on the crystal's structure and ground state.", "The magnetic order is undecided, since the lowest states are too close to rank with confidence.", "Spin–orbit coupling takes the ground state's density of states at the Fermi level from 0.42 to 0.55 per eV per atom."]}, "run_times": {"this_property": ["HSE06 single point with band energies (16 atoms, 50 k-points, bands at 5 k-points, spin-polarised): 49 min on 16 vCPUs (Intel Xeon).", "HSE06 single point with band energies, 4 runs (16 atoms, 50 k-points, spin-polarised): from 42 min (bands at 19 k-points) to 47 min (bands at 9 k-points) on 32 vCPUs (Intel Xeon), summing to 2.9 h.", "PBEsol+U single point, 2 runs (16 atoms, 9 k-points, spin-polarised): 32 to 83 s each on 4 vCPUs (Intel Xeon).", "PBEsol+U search for the lowest filling of the orbitals (16 atoms, 9 k-points, spin-polarised, light settings): 15 min on 4 vCPUs (Intel Xeon).", "Together these used 107 vCPU-hours."]}}